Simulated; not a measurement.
{"material": "amorphous In₈₉Hf₁₁ oxide", "family": "amorphous oxide semiconductors", "design": {"base": "In", "second": "Hf", "second_percent": 11, "third": null, "third_percent": 0, "fourth": null, "fourth_percent": 0}, "nominal_atomic_percent": {"Hf": 4.31, "In": 34.83, "O": 60.86}, "method": "One cell of this glass, which learned potentials quenched from the melt and DFT then relaxed. One cell's values scatter about the glass's. Springs kept the hot anions from pairing. So fast a quench leaves more disorder than a real glass has, and the composition may really crystallise or unmix. VASP then calculated the cells in r²SCAN+rVV10 at one k-point, without spin. A cell counts as relaxed if no force is over 0.15 eV/Å. A learned potential proposes how the ions follow a strain or a field, and directions in which it slides are pinned. That can leave one cell's modulus a fifth too high. The moduli are Voigt's averages, an upper bound. Neighbours are counted within 1.32 times the cation's usual distance to its three nearest anions, and their means are over the cations. The mean bond length averages each kind of bond's median. The formation energy is from the elements' crystals and molecules, whose runs had their own cutoff and k-meshes, with no correction. The electrons' responses are plain r²SCAN's. ε∞ is from our DFT code, by perturbation theory on a 3×3×3 mesh, with the cells as VASP had relaxed them. The ions' part of κ is VASP's, with Born charges from a finite field at one k-point. The spectrum is VASP's, of independent electrons on a 3×3×3 mesh, with the empty bands raised by HSE06's shift. Tauc's line is fitted where α is 30,000 to 200,000 per cm, and no gap is given where it ends well below the cells' lowest transitions. The index is at 633 nm, from our DFT code's ε∞, with that spectrum's dispersion.", "check_against_measurements": {"summary": "Against measurements on dense films and bulk glasses of oxides and oxynitrides, this method's mean error, and its root-mean-square error in a change, were: density 1% low and 5% (45 cases); Young's modulus 18% low and 21% (29 cases); index 1% high and 3% (34 cases); dielectric constant κ 3% low and 37% (76 cases); Tauc gap 13% low and 23% (31 cases, and 1 with no value). Over amorphous materials of all sorts, they were 1% high and 2% for 50 bond lengths, and 1% high and 13% for 53 coordination numbers. No formation energy or thermal conductivity was compared. Those cases had ε∞ from VASP's finite field at one k-point, so the index and κ with our DFT code's ε∞ haven't been compared with measurements.", "properties": {"density": {"bar": "met", "least_change_taken_as_resolved": "12%"}, "Young's modulus": {"bar": "missed, with an error in a change of 21% (23% among films), against a bar of 11% and 64% for predicting no change", "least_change_taken_as_resolved": "26%"}, "refractive index": {"bar": "missed, with an error in a change of 4.1% among films, against a bar of 3.5% and 19% for predicting no change", "least_change_taken_as_resolved": "7%"}, "dielectric constant κ": {"bar": "missed, with an error in a change of 37% (45% among films), against a bar of 15% and 90% for predicting no change", "least_change_taken_as_resolved": "57%"}, "mean bond length": {"bar": "missed, with an error in a change of 2.7% among films, against a bar of 2% and 22% for predicting no change", "least_change_taken_as_resolved": "4%"}, "mean coordination number": {"bar": "missed, with an error in a change of 13% (15% among films), against a bar of 10% and 69% for predicting no change", "least_change_taken_as_resolved": "17%"}}}, "atoms_in_the_cell": {"Hf": 4, "In": 36, "O": 62}, "density_g_per_cm3": 7.257, "youngs_modulus_gpa": 118.423, "mean_coordination": 5.7, "mean_bond_length_angstrom": 2.157, "formation_energy_ev_per_atom": -2.016, "static_dielectric_constant": 17.133, "refractive_index": 2.194, "bulk_modulus_gpa": 119.179, "shear_modulus_gpa": 44.373, "electronic_dielectric_constant": 4.532, "hse06_gap_between_levels_at_gamma_ev": 2.104, "failures": [], "structure_from_the_learned_potential": {"cubic_cell_side_angstrom": 11.03, "positions_angstrom": {"Hf": [[2.999, 8.216, 3.582], [3.509, 8.136, 6.876], [1.859, 6.634, 9.38], [2.164, 5.277, 4.493]], "In": [[6.34, 1.461, 10.784], [4.033, 5.724, 1.681], [9.246, 7.034, 8.929], [6.343, 6.116, 3.79], [1.912, 2.481, 2.692], [4.076, 0.872, 7.908], [0.734, 9.775, 9.024], [7.067, 6.465, 6.697], [10.341, 4.982, 6.592], [5.209, 2.868, 3.443], [0.394, 7.833, 1.107], [5.233, 6.621, 9.361], [9.072, 10.046, 10.795], [10.083, 4.924, 3.21], [9.059, 9.92, 6.579], [9.578, 2.262, 1.07], [3.662, 9.662, 10.326], [6.191, 8.414, 1.428], [6.591, 9.603, 8.718], [7.347, 5.217, 0.895], [0.126, 10.571, 3.004], [5.985, 9.239, 4.956], [10.845, 4.424, 10.367], [3.87, 3.603, 10.37], [7.675, 4.024, 9.024], [0.326, 8.278, 6.046], [1.814, 3.053, 7.593], [4.726, 4.079, 6.818], [7.57, 0.59, 2.747], [3.88, 0.222, 2.114], [1.493, 1.454, 10.812], [8.914, 8.212, 3.29], [2.749, 0.148, 5.254], [9.59, 1.409, 8.391], [10.353, 2.17, 4.971], [7.042, 1.504, 6.262]], "O": [[0.004, 10.25, 7.179], [3.422, 4.117, 3.154], [8.533, 10.499, 8.715], [2.267, 1.199, 6.938], [7.166, 7.561, 8.579], [7.085, 9.367, 10.86], [3.562, 1.514, 3.731], [6.198, 3.548, 10.643], [2.751, 4.216, 6.109], [4.04, 10.139, 6.724], [7.126, 9.623, 3.122], [2.334, 6.446, 2.724], [10.373, 6.836, 2.675], [0.954, 0.987, 4.317], [10.746, 0.419, 10.063], [9.509, 7.846, 6.986], [0.762, 6.074, 0.058], [3.355, 2.198, 0.72], [6.047, 4.907, 5.409], [5.312, 0.198, 9.506], [9.448, 2.92, 9.967], [0.481, 2.955, 1.056], [6.948, 10.309, 6.472], [8.59, 5.309, 7.577], [4.622, 8.599, 8.86], [4.223, 9.9, 3.915], [3.416, 5.587, 10.661], [1.533, 3.295, 9.641], [5.72, 6.577, 0.335], [5.982, 5.071, 8.191], [10.062, 9.402, 4.609], [9.892, 9.439, 1.656], [3.462, 6.351, 8.122], [3.193, 6.89, 5.187], [7.504, 2.107, 8.267], [9.337, 4.059, 4.933], [5.728, 1.258, 1.798], [9.616, 1.192, 2.981], [2.109, 9.087, 5.291], [1.958, 8.38, 10.493], [8.693, 5.497, 10.311], [5.405, 7.758, 6.323], [1.707, 0.493, 1.714], [4.878, 7.38, 2.929], [0.495, 6.193, 5.371], [0.207, 5.693, 8.521], [1.625, 8.108, 7.879], [5.864, 4.612, 2.355], [5.072, 2.029, 6.322], [10.816, 2.943, 7.084], [9.095, 1.038, 6.221], [3.907, 2.957, 8.469], [2.449, 0.051, 9.491], [8.838, 4.046, 1.804], [10.319, 8.444, 10.086], [4.326, 9.47, 1.182], [7.553, 7.492, 4.861], [7.591, 6.919, 2.198], [6.889, 1.889, 4.2], [1.461, 8.964, 2.567], [8.151, 0.834, 0.615], [0.754, 3.823, 3.844]]}}, "structure_relaxed_by_dft": {"cubic_cell_side_angstrom": 11.014, "positions_angstrom": {"Hf": [[3.003, 8.227, 3.566], [3.506, 8.126, 6.867], [1.863, 6.608, 9.369], [2.155, 5.278, 4.486]], "In": [[6.337, 1.452, 10.77], [4.016, 5.71, 1.677], [9.237, 7.024, 8.921], [6.344, 6.101, 3.774], [1.905, 2.489, 2.7], [4.065, 0.87, 7.9], [0.737, 9.761, 9.012], [7.06, 6.447, 6.687], [10.321, 4.98, 6.578], [5.213, 2.89, 3.494], [0.41, 7.817, 1.113], [5.232, 6.603, 9.341], [9.062, 10.031, 10.783], [10.048, 4.921, 3.204], [9.047, 9.904, 6.571], [9.566, 2.251, 1.069], [3.663, 9.639, 10.314], [6.182, 8.401, 1.424], [6.579, 9.585, 8.7], [7.33, 5.203, 0.886], [0.123, 10.568, 3.0], [5.972, 9.225, 4.948], [10.825, 4.413, 10.357], [3.883, 3.593, 10.355], [7.669, 4.012, 9.01], [0.331, 8.267, 6.028], [1.796, 3.05, 7.584], [4.708, 4.073, 6.81], [7.553, 0.59, 2.746], [3.883, 0.245, 2.103], [1.494, 1.454, 10.798], [8.901, 8.205, 3.283], [2.742, 0.169, 5.244], [9.578, 1.406, 8.372], [10.326, 2.171, 4.96], [7.024, 1.495, 6.257]], "O": [[0.011, 10.231, 7.165], [3.409, 4.124, 3.157], [8.523, 10.478, 8.704], [2.251, 1.194, 6.939], [7.159, 7.546, 8.57], [7.068, 9.363, 10.846], [3.566, 1.528, 3.73], [6.193, 3.544, 10.625], [2.733, 4.203, 6.093], [4.043, 10.124, 6.713], [7.118, 9.605, 3.125], [2.324, 6.455, 2.709], [10.363, 6.83, 2.673], [0.952, 1.002, 4.313], [10.732, 0.421, 10.052], [9.5, 7.827, 6.977], [0.763, 6.06, 0.062], [3.36, 2.182, 0.714], [6.013, 4.865, 5.37], [5.303, 0.194, 9.494], [9.43, 2.91, 9.949], [0.478, 2.965, 1.062], [6.933, 10.287, 6.468], [8.577, 5.293, 7.57], [4.612, 8.58, 8.836], [4.222, 9.903, 3.903], [3.402, 5.573, 10.637], [1.528, 3.289, 9.632], [5.703, 6.567, 0.333], [5.981, 5.055, 8.166], [10.044, 9.398, 4.603], [9.876, 9.425, 1.658], [3.468, 6.323, 8.096], [3.187, 6.889, 5.173], [7.483, 2.095, 8.253], [9.298, 4.058, 4.929], [5.729, 1.266, 1.799], [9.599, 1.192, 2.984], [2.118, 9.083, 5.28], [1.969, 8.353, 10.484], [8.69, 5.491, 10.303], [5.402, 7.733, 6.308], [1.7, 0.502, 1.713], [4.877, 7.375, 2.929], [0.487, 6.187, 5.352], [0.216, 5.676, 8.504], [1.634, 8.093, 7.872], [5.848, 4.598, 2.343], [5.051, 2.023, 6.296], [10.784, 2.935, 7.072], [9.078, 1.03, 6.207], [3.898, 2.95, 8.454], [2.449, 0.048, 9.479], [8.81, 4.028, 1.802], [10.313, 8.432, 10.075], [4.317, 9.455, 1.193], [7.557, 7.462, 4.856], [7.588, 6.906, 2.184], [6.896, 1.893, 4.204], [1.463, 8.972, 2.557], [8.143, 0.826, 0.615], [0.738, 3.83, 3.847]]}}, "run_times": ["r²SCAN response to a field in our DFT code, 3 runs (97 to 102 atoms): 29 to 38 s each on one H100."]}